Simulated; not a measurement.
{"formula": "Cs2TcCl6", "space_group": "Fm-3m", "property": "electric field gradients and quadrupole couplings", "method": {"name": "r²SCAN+rVV10", "program": "dft", "known_error": "In our tests on 74 crystals, none a known magnet or with a U, 83 quadrupole couplings lay typically 10% from the measured ones, but small ones can be far off, and in four salts with nearly degenerate d orbitals Fe's Mössbauer splittings were mostly 1.6 to 3 times too large."}, "notes": ["The gradients are for atoms at rest. Vzz is the tensor's principal value of largest size. A coupling is the size of eQVzz/h, for the isotope's tabulated quadrupole moment Q (Stone, IAEA, INDC(NDS)-0833, 2021).", "The gradients are those of the magnetic state, whose order, uneven filling of the orbitals or slight distortion can give a site a gradient or an asymmetry that the structure's symmetry forbids. Where it makes a site's atoms differ, the largest is given. An NQR line leaves out the hyperfine field of that order, which would split it.", "The remaining notes are on the crystal's structure and ground state.", "Without a U, the gap in r²SCAN+rVV10 of a compound with moments on an open d shell can be several times too narrow.", "r²SCAN+rVV10 can choose the wrong magnetic order, or give one to a crystal that really has none."], "structure": {"cell": {"a": 10.16}, "sites": [["Cs", "8c", 0.25, 0.25, 0.25], ["Tc", "4a", 0, 0, 0], ["Cl", "24e", 0.2331, 0, 0]], "relaxed_in": "r²SCAN+rVV10", "starting_structure": "a calculated one from the Materials Project"}, "values": {"sites": {"Cs": {"Vzz_1e21_V_per_m2": 0.031, "asymmetry": 0.0, "isotope": "133Cs", "quadrupole_coupling_size_MHz": 0.0026, "highest_NQR_line_MHz": 0.0006}, "Tc": {"Vzz_1e21_V_per_m2": 0.0}, "Cl": {"Vzz_1e21_V_per_m2": 14.6, "asymmetry": 0.0, "Vzz_axis": "along ⟨100⟩ (towards a neighbouring Tc)", "isotope": "35Cl", "quadrupole_coupling_size_MHz": 28.8, "highest_NQR_line_MHz": 14.4}}}, "ground_state": {"method": "r²SCAN+rVV10", "program": "dft", "energy_above_hull_meV_per_atom": 0, "magnetic_order": "antiferromagnetic"}, "notes_on_the_results": {"notes": ["Among the atoms of Cl, Vzz lies along 3 different directions.", "By Löwdin's projections, Cl's p orbital along the axis of Vzz holds 1.64 electrons, and the two across it 1.86 each on average. These counts move charge from anions to cations, so they compare only between sites with like neighbours, and to about 0.03 electron. In our tests such counts followed large changes of a gradient, but not always those of about 10%."]}, "run_times": {"this_property": ["r²SCAN+rVV10 single point with electric field gradients (18 atoms, 108 k-points, spin-polarised): 39 s on 16 vCPUs (Intel Xeon).", "r²SCAN+rVV10 single point (18 atoms, 108 k-points, spin-polarised): 24 s on 16 vCPUs (Intel Xeon).", "Together these used 17 vCPU-minutes."]}}